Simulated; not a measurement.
{"material": "amorphous SiO₂/largely crystalline HfO₂ with an oxide layer of 75% Mg and 25% Sr", "family": "dipole layers between amorphous silica and largely crystalline hafnia", "design": {"dopant": "Sr", "codopant": "Mg", "share": 75}, "added_cations_1e14_per_cm2": {"Mg": 5.44, "Sr": 1.81}, "method": "Learned potentials made this structure. NEP89 quenched the two films, and PET-MAD relaxed them, and then, with every mass set to 25 u, melted the middle of the stack at 5000 K, held it at 3200 K for 4.5 ps, cooled it to 1400 K in 9 ps and then to 100 K, and relaxed it. r²SCAN at 500 eV (PAW, Γ point, dipole correction) then relaxed it for up to 12 steps, towards 0.12 eV/Å. Atoms tagged 0 stayed where the potentials put them, and those tagged 2 moved as one body. The undoped stacks' and crystalline oxides' values were calculated beforehand in the DFT code, with the same PAW files. A threshold shift is the vacuum step of a blank, which is the same stack with a layer of HfO₂, less this stack's.", "check_against_measurements": "This method missed its check: for six elements, differences between mean shifts were 0.32 V off, where 0.25 was allowed and predicting no change gives 0.44. That supports a large change's direction, and not its size. The other quantities are unchecked. Measured with Sr alone, in other stacks: the most negative of five caps of unknown dose (Kirsch et al., Applied Physics Letters, 2008), whose shifts were 0.25 to 0.6 V in size (Sivasubramani et al., VLSI Symposium 2007).", "limits": "There is no silicon channel, gate metal or fixed charge, and the layer was put at the interface by hand. The potentials have no explicit long-range electrostatics. PET-MAD's energies favour large dipoles more than r²SCAN's do, so it probably exaggerates differences between layers. The slab's free faces can set its gap. The melt's height is fixed by an assumed volume for each oxide, which the added thickness mostly repeats.", "note": "This is one small glass. Its step scatters from glass to glass by 0.6 to 1.2 V, depending on the layer, so only the mean of many is a prediction. A state's shares are as the DFT code divides it among the atoms, and another division would give other shares.", "zero_of_the_shifts": "The blank only adds HfO₂ to HfO₂, which should shift nothing, yet its vacuum step lies 0.26 ± 0.05 V from that of the stack with no layer, for an unknown cause. So the zero of these shifts is unsure by about that much, and those from the blank were mostly more negative than the measured ones.", "threshold_shift_of_all_cells_V": {"mean": -0.595, "standard_error": 0.08, "cells": 128, "mean_from_the_stack_with_no_layer": -0.33}, "r2SCAN": {"vacuum_step_hafnia_less_silica_eV": -1.321, "slab_gap_eV": 3.022, "highest_filled_state_shares": {"O": 0.95, "Si": 0.04, "Hf": 0.0, "Mg": 0.01, "Sr": 0.01}, "lowest_empty_state_shares": {"O": 0.39, "Si": 0.0, "Hf": 0.61, "Mg": 0.0, "Sr": 0.0}, "threshold_shift_V": 0.266, "largest_force_left_eV_per_angstrom": 0.837, "dopants": {"Mg": {"effective_coordination_number": 4.06, "oxygen_bond_angstrom": 2.014, "share_of_its_oxygens_on_Si": 0.64, "share_of_its_oxygens_on_Hf": 0.45}, "Sr": {"effective_coordination_number": 5.38, "oxygen_bond_angstrom": 2.549, "share_of_its_oxygens_on_Si": 0.64, "share_of_its_oxygens_on_Hf": 0.36}}, "Si_O_Si_bridges": 43, "oxygens_on_one_Si": 12, "O_O_bonds": 0}, "structure_from_the_learned_potentials": {"cell_angstrom": [10.5, 10.5, 28.0], "elements": "O Si O O O Si Si Si Si O O Si O O Si O O Si O O O Si O O O O O Si Si Si O O O O O Si O Si O Si O O O Si Si O O O Si Si O O Si O Si O O O O O O Si O O Si O O O O O O Si Hf O O Hf O Hf O Hf O O Hf O Hf O O O O O Hf Hf Hf O O Hf O O O Hf O Hf O Hf O O O O Hf Hf Hf Hf O Hf O O O Hf O O O O O Hf O Hf O O O O Hf O O O O Hf O O O O O Hf O O O Mg O Mg Sr Mg Mg O O O O Sr Mg O O Mg", "tags": "0001011010000111101011011110001101000101110000011001111010000110010101112222112111222211111122212211222211112211122221122121221111122111212222111111111111111111", "positions_angstrom": [[9.705, 2.914, 5.166], [5.353, 4.503, 6.577], [2.316, 9.972, 5.691], [6.563, 3.57, 10.511], [0.91, 6.389, 7.507], [9.37, 4.119, 10.999], [2.419, 8.514, 10.672], [0.956, 6.766, 5.908], [9.832, 1.024, 11.702], [6.154, 0.969, 7.773], [7.594, 1.298, 5.605], [10.492, 2.656, 8.317], [0.578, 3.699, 7.221], [7.967, 7.986, 10.666], [6.845, 4.904, 13.069], [1.59, 7.469, 9.746], [10.254, 0.245, 10.327], [9.18, 1.547, 5.943], [5.607, 9.815, 9.577], [6.654, 5.392, 6.198], [2.902, 3.565, 11.852], [2.315, 7.284, 13.138], [1.204, 1.643, 8.695], [9.219, 2.495, 11.507], [8.855, 7.558, 13.361], [3.948, 7.997, 10.797], [0.342, 4.68, 11.75], [7.882, 5.614, 7.203], [3.874, 9.891, 6.228], [2.011, 6.292, 8.693], [8.379, 4.571, 12.492], [6.301, 6.252, 9.688], [5.508, 2.968, 6.06], [0.405, 0.952, 12.995], [10.183, 0.298, 5.594], [0.75, 9.684, 6.157], [4.953, 0.424, 5.525], [7.921, 6.729, 9.605], [9.308, 1.839, 7.542], [1.948, 4.75, 11.305], [3.361, 3.99, 14.501], [6.653, 6.441, 12.437], [0.666, 5.363, 5.085], [6.073, 1.426, 6.207], [3.725, 6.947, 6.39], [9.153, 5.271, 6.359], [5.13, 4.514, 8.198], [2.14, 4.996, 9.677], [4.004, 3.49, 13.096], [10.303, 4.247, 5.9], [4.221, 5.457, 5.933], [10.006, 3.56, 9.538], [0.973, 0.108, 9.167], [6.616, 8.855, 12.873], [6.308, 4.531, 9.325], [3.804, 10.355, 7.792], [4.574, 2.015, 13.463], [2.442, 7.147, 5.454], [4.506, 8.368, 6.153], [0.769, 9.697, 7.79], [0.193, 8.203, 5.691], [7.681, 7.783, 12.291], [3.784, 7.616, 13.78], [7.91, 7.113, 7.854], [4.909, 0.551, 8.742], [2.497, 6.016, 12.165], [7.689, 4.542, 8.425], [4.457, 1.673, 9.732], [3.37, 6.848, 7.986], [2.189, 9.97, 10.021], [8.924, 5.669, 10.305], [9.645, 0.679, 14.053], [0.876, 6.523, 22.477], [0.867, 2.521, 20.909], [0.875, 5.046, 21.093], [4.374, 1.269, 22.489], [9.625, 9.059, 19.225], [2.719, 10.305, 17.624], [2.625, 5.372, 22.909], [1.054, 2.472, 18.787], [7.744, 3.993, 17.175], [0.652, 3.362, 17.018], [6.123, 3.932, 21.383], [6.125, 0.121, 22.915], [0.872, 1.266, 22.489], [7.871, 10.3, 21.095], [0.548, 8.426, 17.086], [2.622, 3.719, 19.19], [2.556, 8.875, 19.178], [2.366, 6.372, 18.572], [7.672, 2.651, 18.779], [4.355, 2.59, 18.648], [7.874, 6.522, 22.48], [4.37, 7.77, 20.901], [0.874, 10.301, 21.087], [9.424, 3.586, 16.048], [2.622, 2.563, 22.863], [7.869, 2.522, 20.903], [2.739, 9.399, 15.733], [9.658, 9.977, 17.386], [6.126, 7.812, 22.857], [7.873, 1.271, 22.487], [4.374, 10.297, 21.1], [2.624, 3.931, 21.387], [8.217, 0.906, 17.656], [6.005, 1.318, 18.751], [4.073, 1.206, 16.953], [6.199, 6.442, 18.313], [6.123, 9.184, 21.385], [9.623, 9.187, 21.373], [7.852, 7.502, 18.811], [4.566, 8.318, 15.599], [6.014, 9.779, 15.645], [4.374, 6.517, 22.484], [2.617, 7.815, 22.854], [9.616, 2.567, 22.865], [7.869, 7.772, 20.894], [0.724, 7.458, 18.837], [6.057, 3.751, 19.325], [9.625, 5.377, 22.907], [4.373, 5.046, 21.094], [9.239, 1.97, 14.917], [9.624, 7.818, 22.844], [4.114, 7.32, 18.692], [4.37, 2.518, 20.904], [2.622, 9.183, 21.379], [6.251, 7.122, 15.44], [4.51, 9.028, 17.615], [9.537, 6.425, 18.705], [9.8, 9.933, 15.13], [6.055, 5.326, 16.481], [9.625, 0.123, 22.905], [6.124, 5.371, 22.908], [2.758, 1.243, 19.07], [6.414, 9.014, 19.269], [6.349, 10.193, 17.619], [2.619, 0.12, 22.908], [4.15, 6.601, 16.711], [7.873, 5.05, 21.092], [0.876, 7.772, 20.891], [6.12, 2.563, 22.858], [9.622, 3.934, 21.388], [9.611, 3.172, 19.238], [6.936, 4.691, 14.689], [8.663, 0.325, 12.728], [7.508, 8.566, 14.881], [1.213, 7.045, 14.27], [5.152, 8.009, 9.281], [2.092, 5.181, 16.13], [0.964, 8.75, 15.197], [5.081, 7.677, 12.349], [0.767, 0.661, 17.654], [10.126, 5.028, 15.095], [1.835, 8.533, 12.203], [4.773, 3.785, 16.915], [6.004, 1.349, 11.459], [9.932, 5.866, 13.404], [7.966, 8.734, 17.129], [5.351, 4.359, 12.68], [4.304, 2.419, 15.426]]}, "structure_after_r2SCAN": {"cell_angstrom": [10.5, 10.5, 28.0], "elements": "O Si O O O Si Si Si Si O O Si O O Si O O Si O O O Si O O O O O Si Si Si O O O O O Si O Si O Si O O O Si Si O O O Si Si O O Si O Si O O O O O O Si O O Si O O O O O O Si Hf O O Hf O Hf O Hf O O Hf O Hf O O O O O Hf Hf Hf O O Hf O O O Hf O Hf O Hf O O O O Hf Hf Hf Hf O Hf O O O Hf O O O O O Hf O Hf O O O O Hf O O O O Hf O O O O O Hf O O O Mg O Mg Sr Mg Mg O O O O Sr Mg O O Mg", "tags": "0001011010000111101011011110001101000101110000011001111010000110010101112222112111222211111122212211222211112211122221122121221111122111212222111111111111111111", "positions_angstrom": [[9.705, 2.914, 5.166], [5.353, 4.503, 6.577], [2.316, 9.972, 5.691], [6.405, 3.968, 10.774], [0.91, 6.389, 7.507], [9.306, 4.101, 10.899], [2.346, 8.518, 10.614], [0.956, 6.766, 5.908], [9.516, 0.969, 11.407], [6.154, 0.969, 7.773], [7.594, 1.298, 5.605], [10.492, 2.656, 8.317], [0.578, 3.699, 7.221], [7.926, 8.109, 10.543], [6.67, 4.721, 12.542], [1.535, 7.477, 9.68], [10.128, 0.166, 10.138], [9.18, 1.547, 5.943], [5.584, 9.78, 9.541], [6.654, 5.392, 6.198], [2.777, 3.443, 11.555], [1.972, 7.162, 12.892], [1.204, 1.643, 8.695], [8.912, 2.422, 11.125], [8.606, 7.678, 13.242], [3.851, 7.953, 10.785], [0.245, 4.538, 11.668], [7.882, 5.614, 7.203], [3.874, 9.891, 6.228], [2.011, 6.292, 8.693], [8.367, 4.488, 12.315], [6.273, 6.353, 9.57], [5.508, 2.968, 6.06], [-0.026, 0.958, 12.769], [10.183, 0.298, 5.594], [0.75, 9.684, 6.157], [4.953, 0.424, 5.525], [7.925, 6.829, 9.546], [9.308, 1.839, 7.542], [1.794, 4.629, 11.119], [2.916, 3.816, 14.16], [6.7, 6.334, 12.112], [0.666, 5.363, 5.085], [6.073, 1.426, 6.207], [3.725, 6.947, 6.39], [9.153, 5.271, 6.359], [5.13, 4.514, 8.198], [2.06, 4.928, 9.53], [3.81, 3.56, 12.824], [10.303, 4.247, 5.9], [4.221, 5.457, 5.933], [10.021, 3.646, 9.459], [0.952, 0.106, 9.131], [6.221, 8.695, 12.649], [6.283, 4.667, 9.339], [3.804, 10.355, 7.792], [4.626, 2.199, 13.172], [2.442, 7.147, 5.454], [4.506, 8.368, 6.153], [0.769, 9.697, 7.79], [0.193, 8.203, 5.691], [7.472, 7.825, 12.112], [3.416, 7.436, 13.536], [7.91, 7.113, 7.854], [4.909, 0.551, 8.742], [2.304, 5.94, 11.914], [7.689, 4.542, 8.425], [4.579, 1.656, 9.807], [3.37, 6.848, 7.986], [2.166, 9.999, 10.01], [8.884, 5.734, 10.251], [9.131, 0.662, 13.695], [0.256, 6.413, 21.993], [0.247, 2.411, 20.424], [0.255, 4.936, 20.609], [3.753, 1.159, 22.005], [9.003, 8.96, 18.761], [2.121, 10.172, 17.198], [2.005, 5.262, 22.425], [0.395, 2.41, 18.253], [7.139, 3.972, 16.77], [-0.128, 3.187, 16.51], [5.503, 3.822, 20.899], [5.505, 0.011, 22.431], [0.252, 1.156, 22.004], [7.251, 10.189, 20.61], [-0.054, 8.376, 16.627], [1.999, 3.626, 18.655], [1.92, 8.762, 18.719], [1.724, 6.271, 18.094], [7.083, 2.577, 18.325], [3.773, 2.473, 18.204], [7.254, 6.412, 21.995], [3.75, 7.66, 20.417], [0.253, 10.191, 20.603], [8.656, 3.635, 15.445], [2.002, 2.453, 22.379], [7.249, 2.412, 20.419], [2.181, 9.276, 15.306], [9.052, 9.92, 16.94], [5.506, 7.702, 22.372], [7.253, 1.16, 22.003], [3.754, 10.187, 20.616], [2.003, 3.82, 20.903], [7.58, 0.837, 17.193], [5.43, 1.232, 18.427], [3.68, 0.975, 16.552], [5.633, 6.325, 17.836], [5.503, 9.074, 20.9], [9.002, 9.077, 20.889], [7.256, 7.429, 18.328], [4.006, 8.206, 15.269], [5.422, 9.656, 15.228], [3.754, 6.407, 22.0], [1.997, 7.705, 22.37], [8.996, 2.456, 22.381], [7.249, 7.662, 20.41], [0.092, 7.371, 18.35], [5.454, 3.671, 18.858], [9.004, 5.267, 22.423], [3.753, 4.936, 20.61], [8.526, 1.941, 14.399], [9.004, 7.707, 22.36], [3.493, 7.157, 18.251], [3.75, 2.408, 20.42], [2.002, 9.073, 20.895], [5.702, 6.912, 14.97], [3.906, 8.887, 17.252], [8.918, 6.342, 18.204], [9.307, 9.959, 14.779], [5.509, 5.179, 16.039], [9.005, 0.012, 22.421], [5.504, 5.26, 22.423], [2.168, 1.166, 18.551], [5.831, 8.937, 18.796], [5.695, 10.17, 17.205], [1.999, 0.01, 22.424], [3.588, 6.437, 16.309], [7.253, 4.939, 20.608], [0.256, 7.661, 20.406], [5.5, 2.453, 22.374], [9.002, 3.824, 20.904], [8.997, 3.134, 18.812], [6.756, 4.407, 14.226], [8.271, 0.242, 12.303], [6.951, 8.414, 14.638], [0.811, 6.886, 13.939], [5.061, 8.007, 9.294], [1.484, 4.976, 15.756], [0.37, 8.637, 14.731], [4.832, 6.961, 12.303], [0.171, 0.556, 17.248], [9.578, 5.152, 14.895], [1.575, 8.496, 12.053], [4.254, 3.62, 16.481], [5.932, 0.753, 11.571], [9.634, 5.939, 13.179], [7.38, 8.649, 16.649], [4.888, 4.818, 12.568], [3.864, 2.253, 15.048]]}, "run_times": ["melt and quench of 2 cells with the learned potential PET-MAD, 64 runs (160 atoms): 2,382 to 5,599 s each on 4 vCPUs (AMD EPYC, Intel Xeon).", "r²SCAN relaxation, 128 runs (160 atoms): 110 to 929 s each on 16 vCPUs (AMD EPYC, Intel Xeon).", "HSE06 single point, 4 runs (160 atoms): 426 to 671 s each on 16 vCPUs (AMD EPYC)."]}